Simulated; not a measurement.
{"formula": "AuAsO4", "space_group": "C2/c", "property": "point defect", "of": {"defect": "Mo on As's site"}, "method": {"name": "r²SCAN supercell at one k-point, searched from several starting structures in PBEsol, corrected for its size, and set against HSE06's band edges", "program": "VASP 6.6.1, with our DFT code for the band edges and the permittivity, and pydefect 0.10.1 for the correction", "known_error": "Twenty donors' levels were 0.15 eV from measured ones on average, but the seven deeper than 0.1 eV were 0.4 off and the worst 1.4; formation energies were 0.5 eV off for Schottky and Frenkel pairs, nearly all in halides, and a like calculation of neutral oxygen vacancies was 0.8 eV off."}, "notes": ["Charges from +1 to −1 were calculated, in a supercell of 48 atoms whose images lie 9.8 Å apart. There, at one mean-value k-point, away from Γ, VASP relaxed eight defect structures with PBEsol, and then, with r²SCAN, the best at each charge that the defect held. A relaxation stops, often at its first step in the second functional, once it is predicted to gain under 4 meV more in the first or 8 meV in the second, and that gain is counted. One that runs out of steps may have up to 50 meV left. The size correction (after Kumagai and Oba) uses a static permittivity of 5.1 to 6.9 by axis.", "Where Mo has a partly filled d or f shell, its levels are less sure, since r²SCAN misplaces such a shell.", "The remaining notes are on the crystal's structure and ground state.", "In our tests on compounds of Rh, Ir, Pd, Pt or Au with oxygen or a halogen, the gap in r²SCAN was typically 30 to 50% narrower than HSE06's, which may itself be too wide."], "caution": "Some of these results are doubtful; see the notes after them.", "structure": {"cell": {"a": 8.031, "b": 5.879, "c": 7.849, "beta": 96.33}, "sites": [["Au", "4c", 0.25, 0.25, 0], ["As", "4e", 0, 0.0658, 0.25], ["O", "8f", 0.0212, 0.2291, 0.0743], ["O", "8f", 0.1808, 0.0861, 0.7826]], "relaxed_in": "r²SCAN", "starting_structure": "a calculated one from the Materials Project"}, "values": {"host_band_gap_eV": 3.72, "stable_charges": [1, 0, -1], "transition_levels": [{"charges": "+1/0", "above_valence_band_eV": 2.08, "below_conduction_band_eV": 1.63}, {"charges": "0/-1", "above_valence_band_eV": 3.08, "below_conduction_band_eV": 0.64}], "formation_energy_with_fermi_level_at_valence_band_top_eV": {"+1": -0.71, "0": 1.38, "-1": 4.45}, "formation_energy_with_fermi_level_in_mid_gap_eV": 1.15, "growth_for_these_energies": {"chemical_potentials_from_elements_at_0_K_eV": {"Mo": -7.02, "As": -3.18}, "in_equilibrium_with": ["elemental Au", "solid As₂O₅ from the Materials Project", "solid MoO₃ from the Materials Project"]}, "unpaired_electrons": {"+1": 0, "0": 1, "-1": 0}, "capture_of_a_carrier": {"charge_before": 0, "captures": "hole", "zero_phonon_line_eV": 2.08, "relaxation_energy_eV": 0.28, "mean_phonon_energy_meV": 80, "huang_rhys_factor": 3.5, "classical_barrier_to_nonradiative_capture_eV": 2.84, "emission_peak_if_radiative_eV": 1.8, "emission_width_at_300_K_eV": 0.37}}, "ground_state": {"method": "r²SCAN", "program": "our DFT code", "energy_above_hull_meV_per_atom": 0, "magnetic_order": "none"}, "notes_on_the_results": {"notes": ["Aligned by the mean electrostatic potential, HSE06's valence-band top lies 0.89 eV below r²SCAN's, and its conduction-band bottom 0.52 eV above r²SCAN's, whose gap is 2.31 eV with the supercell's settings. These values leave out spin–orbit coupling, which widens the ground state's gap by 0.02 eV. Unless it is said below, a deep level stays put while those edges move, so its depth changes by that edge's shift.", "At a charge of +1, it has 4 O at 1.78 Å, where As had 4 O at 1.70 Å. At a charge of 0, with one unpaired electron and 37% of the atoms' spin on one Mo, it has 4 O at 1.80 Å, where As had 4 O at 1.70 Å. At a charge of −1, it has 4 O at 1.79 to 1.81 Å, where As had 4 O at 1.70 Å.", "By these energies the crystal can't form from O₂ at 1000 K and 1 bar (−1.10 eV for O), so the growth that needs the least of that gas is taken, whether or not it is the best.", "At a charge of 0 the defect can capture a hole from the valence-band top, which frees 2.08 eV. The atoms then move, by 1.0 amu^½ Å in mass-weighted distance, and give 0.28 eV to phonons, so the emission peaks at 1.80 eV. Of that relaxation, 0.16 eV is the correction for the cell's size, mostly for the ions' polarisation beyond it. The motion and its forces are only those within the cell. By the forces that set off that motion, the phonons' mean energy is 80 meV, and so the Huang–Rhys factor is 3.5. That makes the band 0.36 eV wide at half its height in the cold, and 0.37 eV at 300 K. The two states' parabolas cross 2.8 eV up, which is the classical barrier to capture without light. Any error in HSE06's gap passes into these energies. Stiff modes rule the phonons' mean energy, so the Huang–Rhys factor is a lower bound. In our tests in GaN, this method's emission peaks were 0.15 to 0.9 eV too low.", "With the Fermi level less than 0.71 eV above the valence-band top its energy is below zero, so it would form until it had pushed the Fermi level back.", "By this method, the last electron at a charge of −1 is bound hardly more deeply, if at all, than one that traps itself in the perfect crystal, which gains 0.61 eV with its self-interaction avoided. So it may belong or pass to the host, and that charge may not be stable. Only the nearest neighbours are listed, so longer bonds may be left out. HSE06 often makes so wide a gap too narrow, by a few tenths of an eV or, in the widest, by over 2 eV, so levels may lie further from one edge or both than is given, and one just inside the true gap may be missed. The edges' error also passes into the formation energies of charged states, and of those with a shallow or localised carrier."]}, "run_times": {"this_property": ["Our DFT code, r²SCAN single point (12 atoms, 48 k-points): 9 s on 4 vCPUs (AMD EPYC).", "Our DFT code, HSE06 single point with band energies (12 atoms, 48 k-points, bands at 3 k-points): 54 s on 16 vCPUs (AMD EPYC).", "Our DFT code, r²SCAN single point with band energies (12 atoms, 108 k-points, bands at 4 k-points): 12 s on 4 vCPUs (AMD EPYC).", "Our DFT code, r²SCAN DFPT Γ-point phonons, permittivity and Born charges with their ground state (12 atoms, 96 k-points, further k-points of its own for the field's response): 31 s on 16 vCPUs (AMD EPYC).", "pydefect, finite-size charge corrections, 10 runs: 2 to 3 s each on 4 vCPUs, summing to 21 s.", "Its runs, timed or not, include those on the perfect crystal, and any on an element, but not those behind its hull of competing phases."]}}